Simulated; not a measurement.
{"formula": "KNpN2", "space_group": "C2/m", "property": "refractive index and optical absorption", "method": {"name": "r²SCAN by independent particles, moved to HSE06's gap, without excitons, local fields, phonons or spin–orbit coupling", "program": "dft", "known_error": "We have no test on magnets, and in our tests on 54 other crystals with direct gaps over 1.2 eV, it missed the refractive index measured below the gap by 3% on average."}, "notes": ["Spin–orbit coupling, which is left out, splits a partly filled f shell, and may change the gap and this spectrum markedly.", "The onsets share the error of HSE06's gap. We have no test on such magnets, and in our tests on four magnetic dioxides of actinides HSE06 missed the measured gap by 0.3 eV on average.", "The remaining notes are on the crystal's structure and ground state.", "A partly filled 5f shell has several states in r²SCAN, and a calculation can end in one that is up to 0.1 eV per atom above the lowest, with another gap and another ranking of the magnetic orders. An order of the 5f electrons can distort a crystal far more here than it really does: in our tests it strained a cubic one by 3.5%.", "The ground state's moments on neptunium are the spins alone, without the orbital moments that spin–orbit coupling brings. The real moments on neptunium, and their order, may be quite different, or they may vanish.", "r²SCAN puts the filled 5f levels of neptunium too high and the empty ones too low, so the real gap may be much wider than r²SCAN's.", "With spin–orbit coupling a gap in r²SCAN is usually too narrow, so it needn't be nearer the real one than the gap without.", "r²SCAN can choose the wrong magnetic order, or give one to a crystal that really has none."], "caution": "Some of these results are doubtful; see the notes after them.", "values": {"refractive_index_at_long_wavelengths": 2.26, "electronic_permittivity": 5.11, "refractive_index_at_589_nm": 2.37, "refractive_index_at_589_nm_by_polarisation": {"at 31° from c": 2.03, "along b": 2.29, "at 19° from a": 2.73}, "birefringence_at_long_wavelengths": 0.624, "birefringence_at_589_nm": 0.699, "abbe_number": 11, "onset_of_direct_absorption_at_1_per_μm_eV": 2.95, "onset_above_band_gap_eV": 0.11, "onset_of_direct_absorption_at_10_per_μm_eV": 2.97, "direct_absorption_at_589_nm_per_μm": 0, "efficiency_of_an_ideal_solar_cell_0.5_μm_thick_by_direct_absorption_percent": 5.0}, "structure": {"cell": {"a": 5.885, "b": 3.75, "c": 6.518, "beta": 102.9}, "sites": [["K", "2a", 0, 0, 0], ["Np", "2d", 0, 0.5, 0.5], ["N", "4i", 0.2616, 0, 0.6701]], "relaxed_in": "r²SCAN", "starting_structure": "a calculated one, made by putting other elements into a structure from the Materials Project or the Crystallography Open Database and relaxing it with the learned potential PET-OMat"}, "ground_state": {"method": "r²SCAN", "program": "dft", "energy_above_hull_meV_per_atom": 0, "magnetic_order": "antiferromagnetic", "kind_of_order_is_decided_in_this_method": false}, "notes_on_the_results": {"notes": ["Every transition is moved up by 1.56 eV, which makes the least direct gap 2.95 eV, as in HSE06. The band gap in HSE06 is 2.84 eV, and without phonons nothing is absorbed between the two.", "The transition across r²SCAN's least direct gap is weak: its Kane energy 2|p|²/m is 0.05 eV, as a mean over polarisations. No transition at that point up to 3.0 eV higher has a mean Kane energy of 1 eV. But absorption is strong just above that gap, so the transition across the least direct gap doesn't describe the edge.", "Some polarisation reaches 1 per μm at 2.95 eV, and at 3.43 eV all of them do, a spread of 0.48 eV. The first polarisation lies along b and the last perpendicular to the ab plane, 90° apart.", "Up to 10 eV, the mean ε₂, smoothed by 0.1 eV, has 5 peaks, of which the lowest in energy and the most prominent are 2.3 at 3.1 eV, 6.7 at 6.1 eV, 6.7 at 6.9 eV and 4.6 at 8.6 eV.", "Sunlight (AM1.5G) offers 2.8 mA/cm² above the band gap of 2.84 eV, of which a film 500 nm thick on a mirror, with no reflection at its front, absorbs 2.1 by direct transitions. With only the radiative loss of a perfect absorber with that gap, a film's efficiency would be 5.0%. That is as uncertain as the absorption near the edge.", "The shift exceeds the gap that it corrects, so the strength of the absorption near the edge is uncertain. Where that absorption is strong, the index is uncertain too, even at long wavelengths. In a magnet one shift for all transitions is crude, and those within an ion's own shell, which colour many such crystals, are missing. With Np, spin–orbit coupling could lower the edge by anything from almost nothing to about 1.2 eV, and no value from this spectrum is corrected for that. If p, d or f levels of Np form a band edge, spin–orbit coupling mixes them, which can brighten a weak or forbidden transition, though not one that parity forbids, and can shrink the spread between polarisations. r²SCAN misplaces the f levels of Np, so the transitions from or to them are unreliable.", "The remaining notes are on the crystal's structure and ground state.", "The crystal's relaxation began in space group R-3m with 4 atoms in the primitive cell, and didn't keep that symmetry.", "The pattern of the opposed spins is in doubt, since the order that was lowest in rougher runs seems to lack a change of structure by which the ground state gained.", "Against the structure on which the magnetic orders were first compared, the lowest one's relaxation strains the crystal by up to 6.4% and shifts atoms by up to 0.24 Å."]}, "run_times": {"this_property": ["HSE06 single point with band energies, 2 runs (8 atoms, 72 k-points, bands at 6 k-points, spin-polarised): 2.7 to 2.9 min each on 16 vCPUs (AMD EPYC).", "PBEsol+U single point, 2 runs (8 atoms, 30 k-points, spin-polarised): 9 to 14 s each on 4 vCPUs (AMD EPYC).", "PBEsol+U search for the lowest filling of the orbitals (8 atoms, 30 k-points, spin-polarised, light settings): 62 s on 4 vCPUs (AMD EPYC).", "r²SCAN single point with independent-particle optics, 2 runs (8 atoms, 280 k-points, spin-polarised): 91 s (1 k-point for the optics, 36 empty bands) and 2.0 min (53 empty bands, k·p interpolation between the k-points) on 16 vCPUs (AMD EPYC).", "Together these used 2.5 vCPU-hours."]}}